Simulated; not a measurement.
{"formula": "Ba3GaAs3", "space_group": "Pnma", "property": "electric field gradients and quadrupole couplings", "method": {"name": "r²SCAN+rVV10", "program": "dft", "known_error": "In our tests on 74 crystals, 83 quadrupole couplings of various elements lay typically 10% from the measured ones, and within 25% four times in five, though small ones can be far off."}, "notes": ["The gradients are for atoms at rest. Vzz is the tensor's principal value of largest size. A coupling is the size of eQVzz/h, for the isotope's tabulated quadrupole moment Q (Stone, IAEA, INDC(NDS)-0833, 2021). A site's number counts its element's sites in the structure's order."], "caution": "Some of these results are doubtful; see the notes after them.", "values": {"sites": {"Ba1": {"Vzz_1e21_V_per_m2": -5.05, "asymmetry": 0.93, "isotope": "137Ba", "quadrupole_coupling_size_MHz": 28.8, "highest_NQR_line_MHz": 16.4}, "Ba2": {"Vzz_1e21_V_per_m2": -5.26, "asymmetry": 0.79, "isotope": "137Ba", "quadrupole_coupling_size_MHz": 30.0, "highest_NQR_line_MHz": 16.5}, "Ba3": {"Vzz_1e21_V_per_m2": 5.9, "asymmetry": 0.73, "isotope": "137Ba", "quadrupole_coupling_size_MHz": 33.7, "highest_NQR_line_MHz": 18.3}, "Ba4": {"Vzz_1e21_V_per_m2": 4.63, "asymmetry": 0.74, "isotope": "137Ba", "quadrupole_coupling_size_MHz": 26.4, "highest_NQR_line_MHz": 14.4}, "Ga": {"Vzz_1e21_V_per_m2": 2.03, "asymmetry": 0.81, "isotope": "69Ga", "quadrupole_coupling_size_MHz": 8.41, "highest_NQR_line_MHz": 4.64}, "As1": {"Vzz_1e21_V_per_m2": -13.9, "asymmetry": 0.58, "Vzz_axis": "at 89° to its shortest bond (to Ga)", "isotope": "75As", "quadrupole_coupling_size_MHz": 105, "highest_NQR_line_MHz": 55.2}, "As2": {"Vzz_1e21_V_per_m2": -14.5, "asymmetry": 0.54, "Vzz_axis": "at 89° to its shortest bond (to Ga)", "isotope": "75As", "quadrupole_coupling_size_MHz": 109, "highest_NQR_line_MHz": 57.3}, "As3": {"Vzz_1e21_V_per_m2": 16.5, "asymmetry": 0.19, "Vzz_axis": "towards a neighbouring Ga", "isotope": "75As", "quadrupole_coupling_size_MHz": 124, "highest_NQR_line_MHz": 62.6}, "As4": {"Vzz_1e21_V_per_m2": 15.8, "asymmetry": 0.18, "Vzz_axis": "towards a neighbouring Ga", "isotope": "75As", "quadrupole_coupling_size_MHz": 119, "highest_NQR_line_MHz": 59.7}}}, "structure": {"cell": {"a": 13.37, "b": 19.954, "c": 6.804}, "sites": [["Ba", "4c", 0.0207, 0.25, 0.1626], ["Ba", "4c", 0.2314, 0.25, 0.6863], ["Ba", "8d", 0.0106, 0.0754, 0.7747], ["Ba", "8d", 0.2342, 0.0749, 0.3126], ["Ga", "8d", 0.1275, 0.6649, 0.5174], ["As", "4c", 0.2714, 0.25, 0.2074], ["As", "4c", 0.4769, 0.25, 0.8259], ["As", "8d", 0.0171, 0.5912, 0.7257], ["As", "8d", 0.2401, 0.5922, 0.3091]], "relaxed_in": "r²SCAN+rVV10", "starting_structure": "a measured one from the Crystallography Open Database"}, "ground_state": {"method": "r²SCAN+rVV10", "program": "dft", "energy_above_hull_meV_per_atom": 0, "magnetic_order": "none"}, "notes_on_the_results": {"notes": ["By Löwdin's projections, As2's p orbital along the axis of Vzz holds 1.46 electrons, and the two across it 1.20 each on average; As3's p orbital along the axis of Vzz holds 1.13 electrons, and the two across it 1.42 each on average; As4's p orbital along the axis of Vzz holds 1.13 electrons, and the two across it 1.41 each on average. These counts move charge from anions to cations, so they compare only between sites with like neighbours, and to about 0.03 electron. In our tests such counts followed large changes of a gradient, but not always those of about 10%.", "Where the asymmetry is near 1, Vzz's sign and axis say little.", "The remaining notes are on the crystal's structure and ground state.", "At its size, the gap in r²SCAN+rVV10 is typically 20 to 40% too narrow, by our tests, and can be under half the real one."]}, "run_times": {"this_property": ["r²SCAN+rVV10 single point with electric field gradients (56 atoms, 30 k-points): 1.7 min on 16 vCPUs (AMD EPYC).", "r²SCAN+rVV10 single point (56 atoms, 30 k-points): 3.3 min on 16 vCPUs (AMD EPYC).", "Together these used 80 vCPU-minutes."]}}